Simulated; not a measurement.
{"formula": "BaNb3O7N", "space_group": "Cm", "property": "band gap", "method": {"name": "HSE06, without phonons or spin–orbit coupling, but for the values that name the coupling", "program": "dft", "known_error": "In our tests on 25 oxides of early transition metals to which it gave 2 to 4 eV, HSE06 missed the measured gap, mostly an edge of absorption, by 0.4 eV on average, and was usually too wide."}, "notes": ["Coordinates of k are in the reciprocal axes of the conventional cell."], "caution": "The crystal's structure or ground state is in some doubt; see the notes after the results.", "structure": {"cell": {"a": 20.885, "b": 3.845, "c": 8.994, "beta": 90.23}, "sites": [["Ba", "2a", 0, 0, 0], ["Ba", "2a", 0.0281, 0, 0.4824], ["Nb", "2a", 0.2454, 0, 0.0099], ["Nb", "2a", 0.3757, 0, 0.6977], ["Nb", "2a", 0.3804, 0, 0.3045], ["Nb", "2a", 0.6402, 0, 0.1826], ["Nb", "2a", 0.645, 0, 0.794], ["Nb", "2a", 0.7719, 0, 0.4889], ["O", "2a", 0.1654, 0, 0.8213], ["O", "2a", 0.3001, 0, 0.4921], ["O", "2a", 0.3066, 0, 0.1546], ["O", "2a", 0.3107, 0, 0.8347], ["O", "2a", 0.4296, 0, 0.4851], ["O", "2a", 0.4424, 0, 0.1679], ["O", "2a", 0.4472, 0, 0.8115], ["O", "2a", 0.5811, 0, 0.6609], ["O", "2a", 0.5932, 0, 0.9736], ["O", "2a", 0.7142, 0, 0.3418], ["O", "2a", 0.7197, 0, 0.6485], ["O", "2a", 0.7297, 0, 0.9679], ["O", "2a", 0.8572, 0, 0.3325], ["O", "2a", 0.8614, 0, 0.6444], ["N", "2a", 0.1689, 0, 0.1364], ["N", "2a", 0.5711, 0, 0.2958]], "relaxed_in": "r²SCAN", "starting_structure": "a calculated one from the Alexandria database"}, "values": {"band_gap_eV": 2.71, "gap_type": "direct", "valence_top_at": "zone-boundary point k = (1, 0, 0)", "conduction_bottom_at": "zone-boundary point k = (1, 0, 0)", "least_direct_gap_eV": 2.71, "band_gap_with_spin_orbit_eV": 2.7}, "ground_state": {"method": "r²SCAN", "program": "dft", "energy_above_hull_meV_per_atom": 101, "band_gap_eV": 1.94, "magnetic_order": "none"}, "notes_on_the_results": {"notes": ["The valence bands are as high at the zone-boundary point k = (0, 0, 0.5), to within 0.01 eV.", "The gap with spin–orbit coupling is HSE06's, less the 0.01 eV that the coupling takes from the gap in r²SCAN on this structure.", "The remaining notes are on the crystal's structure and ground state.", "Another structure of this formula, one from the Materials Project in space group Cm too but with its atoms arranged differently, lies 16 meV per atom below the crystal."]}, "run_times": {"this_property": ["HSE06 single point with band energies (24 atoms, 36 k-points, bands at 3 k-points): 45 s on 16 vCPUs (Intel Xeon).", "r²SCAN+SOC single point with band energies (24 atoms, 36 k-points, with a search for the band edges over many further k-points): 1.7 min on 16 vCPUs (Intel Xeon).", "Together these used 39 vCPU-minutes.", "Of these, the runs added for a study of the band edges with spin–orbit coupling (methods run: r²SCAN+SOC) used 27 vCPU-minutes.", "A calculation may also rest on runs that weren't added for it."]}}